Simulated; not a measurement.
{"formula": "Al2O3", "space_group": "R-3c", "property": "the elastic constants, and the bulk, shear and Young's moduli", "method": {"name": "small strains, starting from the crystal as relaxed in PBEsol", "program": "our DFT code", "run_in": "PBEsol", "as_run": ["Our DFT code strained the relaxed crystal, in PBEsol."], "in_general": "The cell is strained slightly along each independent direction, its atoms are relaxed, and the elastic constants are read from the stresses, in the ground state's own method and magnetic order. The moduli are Hill's means for a dense polycrystal at 0 K. They say how a perfect crystal gives at first, and nothing of when it yields or breaks. Our DFT code, VASP or ABINIT gives the forces and stresses, and our own scripts fit the constants to them. Outside our DFT code they also relax the atoms, and they correct VASP's stress for its cutoff."}, "notes": ["Our DFT code strained the relaxed crystal, in PBEsol."], "values": {"bulk_modulus_in_GPa": 242, "shear_modulus_in_GPa": 153, "Young's_modulus_in_GPa": 379}, "structure": {"cell": {"a": 4.774, "c": 13.014}, "sites": [["Al", "12c", 0, 0, 0.1479], ["O", "18e", 0.3058, 0, 0.25]], "relaxed_in": "PBEsol", "starting_structure": "a measured one from the Crystallography Open Database"}, "notes_on_the_results": {"notes": ["Elastic constants in GPa (atoms relaxed under strains of about 1%, x along a and y in the plane of a and b): C₁₁ = 466, C₁₂ = 156, C₁₃ = 117, C₃₃ = 466, C₄₄ = 141, C₁₄ = 18.6.", "A polycrystal, by Hill's mean: bulk modulus 242 GPa, shear modulus 153 GPa, Young's modulus 379 GPa, Poisson's ratio 0.24."]}, "run_times": {"this_calculation": ["Our DFT code, PBEsol relaxation in a fixed cell for the elastic constants, 4 runs (10 atoms, 6×6×6 k-mesh): from 13 s to 33 s (both of those: 5 steps) on 4 vCPUs (Intel Xeon), summing to 1.7 min."]}}